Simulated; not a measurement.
{"formula": "PbSO4", "space_group": "Pnma", "property": "the electronic and static permittivities, Born charges and optical vibrations at Γ", "method": {"name": "the dielectric response, starting from the crystal as relaxed in PBE+D3", "program": "our DFT code", "run_in": "PBE+D3", "as_run": ["Our DFT code calculated the response to a field and the vibrations at Γ by perturbation theory in PBE+D3, for the relaxed crystal."], "by_quantity": ["birefringence: PBE+D3, of the electrons alone, at long wavelengths; in size", "refractive index: PBE+D3, of the electrons alone, at long wavelengths"], "in_general": "Perturbation theory gives the electronic permittivity and, except in most magnets, the Born charges. Where it can't take the ground state's functional, another stands in. Harmonic vibrations give the ions' part. Against measurements, r²SCAN's electronic permittivity was typically 5% off (HSE06's 2%), at worst 31% high or 66% low, and the top frequency 3%. Across 120 crystals, r²SCAN's static permittivity was typically 4% off below 20, and 21% above. Our DFT code gives the electrons' response and force constants. A repeat uses VASP. Our own scripts take slopes where runs give only forces or Berry phases, impose symmetry and sum rules, find the modes, and apply Gonze and Lee's formulas."}, "notes": ["Our DFT code calculated the response to a field and the vibrations at Γ by perturbation theory in PBE+D3, for the relaxed crystal."], "caution": "Some of these results are doubtful; see the notes after them.", "values": {"electronic_permittivity": 3.73, "static_permittivity": null, "refractive_index": 1.931, "birefringence": 0.023, "lowest_optical_vibration_at_Γ_in_cm⁻¹": -32, "highest_vibration_at_Γ_without_the_longitudinal_shift_in_cm⁻¹": 1172, "highest_vibration_at_Γ_with_the_longitudinal_shift_in_cm⁻¹": 1185}, "structure": {"cell": {"a": 8.572, "b": 5.466, "c": 7.06}, "sites": [["Pb", "4c", 0.1823, 0.25, 0.1646], ["S", "4c", 0.0644, 0.25, 0.6843], ["O", "4c", 0.1955, 0.25, 0.5449], ["O", "4c", 0.4094, 0.25, 0.9059], ["O", "8d", 0.0806, 0.0268, 0.8096]], "relaxed_in": "PBE+D3", "starting_structure": "a measured one from the Crystallography Open Database"}, "notes_on_the_results": {"notes": ["Electronic permittivity ε∞, with the ions held: 3.77 along a, 3.69 along b and 3.72 along c, with a mean of 3.73. Well below the gap and above the vibrations, the mean gives a refractive index of 1.931, and the birefringence is 0.023.", "Born charges in e, as means over directions: Pb +3.51 (principal values +3.24, +3.39 and +3.90), S +3.78 (principal values +3.49, +3.70 and +4.14), O1 −1.77 (principal values −2.76, −1.38 and −1.17), O2 −1.63 (principal values −2.82, −1.10 and −0.98), O3 −1.94 (principal values −2.76, −1.61 and −1.45).", "The static permittivity is too unsure to count as a result. A vibration at Γ is imaginary, at 32i cm⁻¹, so in PBE+D3 the crystal would distort, unless zero-point motion or heat holds it. The ions' response holds only at a minimum. Moving the atoms along the vibration at 32i cm⁻¹ would lower the space group to P2_1/c. From the electrons and the real vibrations alone, the static permittivity would be 91.5 along a, 14.2 along b and 54.2 along c, with a mean of 53.3.", "Optical vibrations at Γ, without the longitudinal shift, run from 32i to 1172 cm⁻¹, and number 69. Other imaginary ones lie at 31i cm⁻¹. The lowest one's kinetic energy is 75% Pb and 25% O, and the highest one's 56% O and 44% S. With the field that a long polar wave brings, the highest frequency in any direction is 1185 cm⁻¹.", "By site, the lowest vibration's kinetic energy is 75% Pb and 12% O2."], "on_the_method": {"caveats": ["The static permittivity is too unsure to count as a result. A vibration at Γ is imaginary, at 32i cm⁻¹, so in PBE+D3 the crystal would distort, unless zero-point motion or heat holds it.", "Other imaginary ones lie at 31i cm⁻¹.", "D3's coefficients change steeply with this crystal's size, which may have given it a false cell, energy, modulus or magnetic order."]}}, "run_times": {"this_calculation": ["Our DFT code, PBE+D3 DFPT Γ-point phonons, permittivity and Born charges with their ground state (24 atoms, 36 k-points, 144-point k-mesh for the field's response in a reduced basis): 2.7 min on 16 vCPUs (AMD EPYC)."]}}